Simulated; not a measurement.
{"formula": "CrSeI", "space_group": "Cmcm", "property": "relaxed structure and formation energy", "method": {"name": "r²SCAN+rVV10", "program": "dft", "known_error": "On layered crystals in our tests, it missed measured formation enthalpies by 0.08 eV per atom and volumes by 1.9% on average. Its competing phases and elements may have used any of our builds. Put on one zero, their energies agreed within 0.13 meV per atom in nine of ten, but about one magnetic run in fifty ended in another state."}, "notes": ["A learned potential took the relaxation's first steps, and DFT finished it. No distortion of lower symmetry was looked for, except any that an order of spins or orbitals brings, so the crystal may be unstable against one.", "The values with spin–orbit coupling rest on a further run, with no atom moved and the spins started along c. All the others leave it out.", "The hull is built from a list of measured and predicted phases of these elements, in the same method. Most of those were relaxed by a learned potential and then loosely by DFT, which in a few left the potential's cell as it was.", "In our tests the cohesive energies of 22 transition metals missed by 0.4 eV per atom on average, and a compound carries its elements' errors in proportion.", "Its two gaps alone don't show whether spin–orbit coupling has inverted the bands.", "Without a U, the gap in r²SCAN+rVV10 of a compound with moments on an open d shell can be several times too narrow.", "With spin–orbit coupling a gap in r²SCAN+rVV10 is usually too narrow, unless the bands are inverted, so it needn't be nearer the real one than the gap without.", "r²SCAN+rVV10 can choose the wrong magnetic order, or give one to a crystal that really has none."], "caution": "Some of these results are doubtful; see the notes after them.", "structure": {"cell": {"a": 3.763, "b": 18.777, "c": 4.991}, "sites": [["Cr", "4c", 0, 0.1934, 0.25], ["Se", "4c", 0, 0.7833, 0.25], ["I", "4c", 0, 0.5891, 0.25]], "relaxed_in": "r²SCAN+rVV10", "before_relaxation": {"source": "a calculated one from the Alexandria database", "space_group": "Cmcm", "cell": {"a": 3.804, "b": 19.96, "c": 5.01}, "sites": [["Cr", "4c", 0, 0.1952, 0.25], ["Se", "4c", 0, 0.7793, 0.25], ["I", "4c", 0, 0.5972, 0.25]]}}, "values": {"formation_energy_eV_per_atom": -0.729, "energy_above_hull_meV_per_atom": 21, "cohesive_energy_eV_per_atom": 3.36, "band_gap_eV": 0.46, "gap_is_direct": false, "least_direct_gap_eV": 0.54, "density_g_per_cm3": 4.86, "volume_Å3_per_atom": 29.39, "magnetic_order": "ferromagnetic", "kind_of_order_is_decided_in_this_method": false, "net_moment_μB_per_formula_unit": 3.0, "formation_energy_with_spin_orbit_eV_per_atom": -0.721, "band_gap_with_spin_orbit_eV": 0.29, "dimensions_of_bonding": 2, "is_polar": false, "nearest_neighbours_Å": {"Cr–Se": 2.53, "Cr–I": 2.72}, "neighbours": {"Cr": "4 Se at 2.53 Å and 2 I at 2.72 Å [CrSe₄I₂ octahedron, angles 83 to 97°]", "Se": "4 Cr at 2.53 Å", "I": "2 Cr at 2.72 Å (88° apart)"}, "shortest_distances_of_other_pairs_Å": {"Cr–Cr": 3.76}, "lowest_mixture_of_other_formulas": [{"formula": "Cr2Se3", "space_group": "R-3", "share_of_atoms": 0.556, "formation_energy_eV_per_atom": -0.834, "structure_is_from": "the Materials Project"}, {"formula": "CrI3", "space_group": "P3_112", "share_of_atoms": 0.444, "formation_energy_eV_per_atom": -0.644, "structure_is_from": "the Materials Project"}], "energy_above_that_mixture_meV_per_atom": 21}, "notes_on_the_results": {"notes": ["Through its 4 Se and 2 I, Cr shares edges with 6 Cr, and corners with 2 Cr (Cr–Se–Cr 160°).", "The strongest bonds, judged by their lengths, form layers, and the shortest contact between those is I–I at 4.18 Å.", "The formation energy is relative to antiferromagnetic bcc Cr, trigonal Se and solid I₂.", "Another structure of this formula, one from Alexandria in space group Pmmn, lies 16 meV per atom below the crystal. That structure has a formation energy of −0.744 eV per atom and 27.4 Å³ per atom, and is listed with 6 atoms in its primitive cell. On its own mesh of k-points, that structure's gap is 0.4 eV in r²SCAN+rVV10 (a full calculation may find another magnetic order, and a gap that differs by about 1 eV).", "The magnetic order is undecided, since the lowest states are too close to rank with confidence.", "The gap depends on the order: in r²SCAN+rVV10 and on the same k-points, another state, with opposed spins and no net moment, has a gap that is 0.07 eV wider.", "The band gap is indirect, from Γ to a point near k = (0.43, 1, 0). Both edges of the gap belong to the majority spin. The least direct gap within one spin lies at the zone-boundary point k = (0, 1, 0). Here k is in the reciprocal axes of the conventional cell."]}, "run_times": {"relaxation_and_ground_state": ["The learned potential PET-OMat, first guess at the structure, which DFT may not use (6 atoms): 12 s on 4 vCPUs (Intel Xeon).", "r²SCAN+rVV10 single point, 10 runs: from 7 s (6 atoms, 60 k-points, light settings) to 27 s (6 atoms, 240 k-points, spin-polarised) on 4 vCPUs (Intel Xeon), summing to 2.2 min.", "r²SCAN+rVV10 single point, 4 runs (spin-polarised, light settings): from 5 s (12 atoms, 30 k-points) to 9 s (24 atoms, 20 k-points) on 16 vCPUs, summing to 26 s.", "r²SCAN+rVV10 relaxation, 4 runs (spin-polarised): from 7 s (6 atoms, 120 k-points, 2 steps) to 13 s (12 atoms, 100 k-points, 2 steps) on 16 vCPUs, summing to 41 s.", "r²SCAN+rVV10 single point with band energies (6 atoms, 200 k-points, bands at 126 k-points, spin-polarised): 12 s on 16 vCPUs (AMD EPYC).", "r²SCAN+rVV10 single point with band energies, 2 runs (6 atoms, spin-polarised): 11 s (60 k-points, bands at 15 k-points) and 24 s (200 k-points, bands at 21 k-points) on 4 vCPUs (Intel Xeon).", "r²SCAN+rVV10+SOC single point with band energies, 2 runs (6 atoms, 60 k-points): 8 s (with a search for the band edges over many further k-points) and 10 s (bands at 15 k-points) on 16 vCPUs (AMD EPYC).", "Together these used 38 vCPU-minutes."]}}